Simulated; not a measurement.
{"formula": "Sr5In3", "space_group": "I4/mcm", "property": "phonon-limited electrical resistivity", "method": {"name": "An attempt at harmonic phonons and their coupling to each spin's electrons by linear response in PBEsol, without spin–orbit coupling", "program": "dft", "known_error": "It leaves out magnons and disorder of the spins, and in our tests it gave 0.24 to 0.79 times the measured resistivities of seven magnets that are ordered at 300 K, and Fe's current a polarisation of 21%, against 77% measured in a film (arXiv:2412.20531)."}, "notes": ["It's in PBEsol since we don't run r²SCAN's linear response on magnets."], "caution": "The crystal's structure or ground state is in some doubt; see the notes after the results.", "structure": {"cell": {"a": 8.778, "c": 16.511}, "sites": [["Sr", "4c", 0, 0, 0], ["Sr", "16l", 0.1772, 0.6772, 0.1446], ["In", "4a", 0, 0, 0.25], ["In", "8h", 0.3865, 0.8865, 0]], "relaxed_in": "r²SCAN", "starting_structure": "a measured one from the Crystallography Open Database"}, "values": {"resistivity_300K_microohm_cm": null}, "ground_state": {"method": "r²SCAN", "program": "dft", "energy_above_hull_meV_per_atom": 9, "magnetic_order": "ferromagnetic", "kind_of_order_is_decided_in_this_method": false}, "notes_on_the_results": {"notes": ["No value is given. PBEsol loses its moments, so the response would be of another state than the ground state's. Either state may be the real one.", "The remaining notes are on the crystal's structure and ground state.", "The magnetic order is undecided, since a rougher run with opposed spins, which are slight within the atomic spheres, ended near or below parallel spins and wasn't followed up. DFT often gives a metal weak moments that the real one lacks, so this one's may not be real."]}, "run_times": {"this_property": ["PBEsol single point (16 atoms, 16 k-points, spin-polarised): 18 s on 4 vCPUs (AMD EPYC).", "PBEsol relaxation, 3 runs (16 atoms): from 8 s (147 k-points, 2 steps) to 12 s (147 k-points, spin-polarised, 2 steps) on 16 vCPUs (AMD EPYC), summing to 29 s.", "Together these used 8.9 vCPU-minutes."]}}